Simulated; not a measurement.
{"formula": "C15H12O5", "space_group": "P-1", "property": "spin–orbit splittings at the band edges", "method": {"name": "r²SCAN with spin–orbit coupling", "program": "dft", "known_error": "In our tests on 11 semiconductors with no atom heavier than tellurium, r²SCAN's split-off energies were typically 5% under the measured ones (in Carrier and Wei, arXiv:cond-mat/0403409), while its gaps are usually too narrow, and its spin splittings have had only one test against measurement (Sakano et al., arXiv:1205.3005)."}, "notes": ["The bands, and so the gap, were made self-consistent with spin–orbit coupling, with no atom moved.", "The crystal has an inversion, which with time reversal keeps every level twofold, so no band's spins are split.", "Coordinates of k are in the reciprocal axes of the conventional cell.", "The remaining notes are on the crystal's structure and ground state.", "In a crystal of molecules, the gap in r²SCAN+rVV10 was typically 35 to 45% narrower than by G₀W₀ in our tests."], "structure": {"cell": {"a": 7.255, "b": 7.755, "c": 11.505, "alpha": 95.25, "beta": 95.29, "gamma": 115.59}, "sites": [["C", "2i", -0.0011, 0.2258, 0.4703], ["C", "2i", 0.1876, 0.147, 0.1271], ["C", "2i", 0.1876, 0.1475, 0.2478], ["C", "2i", 0.1989, 0.3115, 0.3186], ["C", "2i", 0.2104, 0.3107, 0.0791], ["C", "2i", 0.216, 0.4727, 0.2688], ["C", "2i", 0.2279, 0.4799, 0.1467], ["C", "2i", 0.2513, 0.4514, 0.9048], ["C", "2i", 0.2625, 0.4266, 0.7848], ["C", "2i", 0.2604, 0.6479, 0.0902], ["C", "2i", 0.2743, 0.6266, 0.9641], ["C", "2i", 0.2978, 0.5797, 0.7228], ["C", "2i", 0.3102, 0.7797, 0.8991], ["C", "2i", 0.3218, 0.7568, 0.7802], ["C", "2i", 0.4181, 0.7518, 0.4035], ["H", "2i", 0.0167, 0.2225, 0.5647], ["H", "2i", 0.0821, 0.6877, 0.5498], ["H", "2i", 0.088, 0.922, 0.5762], ["H", "2i", 0.18, 0.023, 0.0719], ["H", "2i", 0.2016, 0.9056, 0.2466], ["H", "2i", 0.2431, 0.2877, 0.7429], ["H", "2i", 0.3081, 0.5614, 0.6294], ["H", "2i", 0.3305, 0.9166, 0.9447], ["H", "2i", 0.3534, 0.8775, 0.7318], ["H", "2i", 0.3946, 0.8503, 0.4673], ["H", "2i", 0.4818, 0.1654, 0.6572], ["H", "2i", 0.4888, 0.6729, 0.4492], ["O", "2i", 0.1806, -0.0001, 0.3017], ["O", "2i", 0.202, 0.3135, 0.4377], ["O", "2i", 0.2178, 0.2965, 0.961], ["O", "2i", 0.2182, 0.6238, 0.3403], ["O", "2i", 0.2795, 0.8048, 0.141]], "relaxed_in": "r²SCAN+rVV10", "starting_structure": "a measured one from the Crystallography Open Database"}, "values": {"r²SCAN_gap_without_the_coupling_eV": 2.54, "r²SCAN_gap_with_the_coupling_eV": 2.54, "valence_top_at": "near k = (−0.5, 0.5, 0.42)", "conduction_bottom_at": "near k = (0, 0, 0.33)", "valence_spin_splitting_meV": 0, "valence_spin_splitting_coefficient_α_eV_Å": 0, "conduction_spin_splitting_meV": 0, "conduction_spin_splitting_coefficient_α_eV_Å": 0}, "ground_state": {"method": "r²SCAN+rVV10", "program": "dft", "energy_above_hull_meV_per_atom": 258, "magnetic_order": "none"}, "notes_on_the_results": {"notes": ["Without the coupling, neither edge is a threefold level that lies clear of the other bands, so no split-off energy is given.", "The remaining notes are on the crystal's structure and ground state.", "Its volume ends 7% smaller than in the measured structure from which it began. The calculation leaves out thermal and zero-point expansion."]}, "run_times": {"this_property": ["r²SCAN single point, 2 runs (64 atoms): 12 s (75 k-points) and 19 s (18 k-points) on 16 vCPUs.", "r²SCAN single point with band energies, 3 runs (64 atoms, 18 k-points): from 6 s (bands at 15 k-points) to 26 s (bands at 51 k-points) on 16 vCPUs, summing to 51 s.", "r²SCAN+SOC single point with band energies (64 atoms, 18 k-points, with a search for the band edges over many further k-points): 18 s on 16 vCPUs (AMD EPYC).", "Together these used 27 vCPU-minutes."]}}